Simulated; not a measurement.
{"formula": "CdMoF6", "space_group": "R-3", "property": "electric field gradients and quadrupole couplings", "method": {"name": "r²SCAN+U (U = 2.7 eV on Mo)", "program": "dft", "known_error": "In our tests on 74 crystals, none a known magnet or with a U, 83 quadrupole couplings lay typically 10% from the measured ones, but small ones can be far off, and in four salts with nearly degenerate d orbitals Fe's Mössbauer splittings were mostly 1.6 to 3 times too large."}, "notes": ["The gradients are for atoms at rest. Vzz is the tensor's principal value of largest size. A coupling is the size of eQVzz/h, for the isotope's tabulated quadrupole moment Q (Stone, IAEA, INDC(NDS)-0833, 2021).", "The gradients are those of the magnetic state, whose order, uneven filling of the orbitals or slight distortion can give a site a gradient or an asymmetry that the structure's symmetry forbids. Where it makes a site's atoms differ, the largest is given. An NQR line leaves out the hyperfine field of that order, which would split it.", "The remaining notes are on the crystal's structure and ground state.", "The gap in r²SCAN+U may be too narrow, but a U on Mo or W can also open a gap in a crystal that is really a metal.", "r²SCAN+U can choose the wrong magnetic order, or give one to a crystal that really has none."], "caution": "The crystal's structure or ground state is in some doubt; see the notes after the results.", "structure": {"cell": {"a": 5.215, "c": 15.041}, "sites": [["Cd", "3a", 0, 0, 0], ["Mo", "3b", 0, 0, 0.5], ["F", "18f", 0.027, 0.3709, 0.2453]], "relaxed_in": "r²SCAN+U (U = 2.7 eV on Mo)", "starting_structure": "a calculated one, made by putting other elements into a structure from the Materials Project or the Crystallography Open Database and relaxing it with the learned potential PET-OMat"}, "values": {"sites": {"Cd": {"Vzz_1e21_V_per_m2": -1.97, "asymmetry": 0.0}, "Mo": {"Vzz_1e21_V_per_m2": 17.1, "asymmetry": 0.0, "Vzz_axis": "along c", "isotope": "95Mo", "quadrupole_coupling_size_MHz": 9.07, "highest_NQR_line_MHz": 2.72}, "F": {"Vzz_1e21_V_per_m2": 9.9, "asymmetry": 0.18}}}, "ground_state": {"method": "r²SCAN+U", "program": "dft", "energy_above_hull_meV_per_atom": 0, "magnetic_order": "ferromagnetic", "kind_of_order_is_decided_in_this_method": false}, "notes_on_the_results": {"notes": ["By Löwdin's projections, Mo's d orbitals hold 3.72 electrons, and dxy + dx²−y² − (dxz + dyz)/2 − dz² is +0.63, with z along the axis of Vzz. These counts move charge from anions to cations, so they compare only between sites with like neighbours, and to about 0.03 electron. A positive imbalance makes Vzz more positive, but uneven p orbitals, which aren't counted, often outweigh it.", "The remaining notes are on the crystal's structure and ground state.", "The magnetic order is undecided, since the lowest states are too close to rank with confidence.", "The gap depends on the order: in r²SCAN+U and on the same k-points, another state, with opposed spins and no net moment, has a gap that is 0.06 eV wider.", "The electrons with a U may settle in several states, and this is the lowest that a search found in this cell."]}, "run_times": {"this_property": ["r²SCAN+U single point with electric field gradients (8 atoms, 400 k-points, spin-polarised): 12 s on 4 vCPUs (AMD EPYC).", "r²SCAN+U single point (8 atoms, 400 k-points, spin-polarised): 43 s on 4 vCPUs (Intel Xeon).", "Together these used 3.7 vCPU-minutes."]}}